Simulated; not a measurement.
{"formula": "Rb3Na2GaF9", "space_group": "P-3m1", "property": "magnetic ground state among collinear orders", "method": {"name": "r²SCAN", "program": "dft", "known_error": "On oxides and halides that come out as metals without a U in our tests, it told rightly whether a magnet has a net moment or is an antiferromagnet in 25 of 44, and gave moments to 32 of 38 that have no magnetic order. Its competing phases and elements may have used any of our builds. Put on one zero, their energies agreed within 0.13 meV per atom in nine of ten, but about one magnetic run in fifty ended in another state."}, "notes": ["The moments are spins alone, and a site's is that within a sphere whose radius is about 0.4 of its atom's shortest bond.", "A label such as F1 counts that element's sites, in the structure's order.", "r²SCAN can give a metal moments that are too large, or that the real one lacks, and can choose the wrong order."], "caution": "Some of these results are doubtful; see the notes after them.", "structure": {"cell": {"a": 5.918, "c": 7.549}, "sites": [["Rb", "1a", 0, 0, 0], ["Rb", "2d", "1/3", "2/3", 0.3288], ["Na", "2d", "1/3", "2/3", 0.8057], ["Ga", "1b", 0, 0, 0.5], ["F", "3e", 0.5, 0, 0], ["F", "6i", 0.1512, 0.8488, 0.6452]], "relaxed_in": "r²SCAN", "starting_structure": "a calculated one from the Alexandria database"}, "values": {"magnetic_order": "ferromagnetic", "kind_of_order_is_decided_in_this_method": false, "net_moment_μB_per_formula_unit": 1.0, "magnetisation_T": 0.051, "site_moments_μB": {"F1": 0.33}, "spin_polarisation_at_fermi_level_percent": -100, "whole_band_gap_of_the_insulating_spin_eV": 7.56, "list_of_orders": [{"order": "parallel spins", "energy_meV_per_magnetic_atom": 0}, {"order": "spins opposed in none of the F1–F1 pairs at 2.96 Å and all at 7.55 Å", "energy_meV_per_magnetic_atom": 0.0}, {"order": "spins opposed in 1/3 of the F1–F1 pairs at 2.96 Å and all at 7.55 Å", "energy_meV_per_magnetic_atom": 23}, {"order": "spins opposed in 1/3 of the F1–F1 pairs at 2.96 Å and none at 7.55 Å", "energy_meV_per_magnetic_atom": 23}]}, "ground_state": {"method": "r²SCAN", "program": "dft", "energy_above_hull_meV_per_atom": 36}, "notes_on_the_results": {"notes": ["By their coarse meshes of k-points, the list's energies can be several meV off.", "The polarisation is averaged over about 0.1 eV, and is negative since it favours the minority spin.", "The magnetic order is undecided, since the lowest states are too close to rank with confidence. One of them has opposed spins and no net moment, and the values are for another.", "This is the lowest state found from eight collinear starts. The list's distances and energies, per magnetic atom, are from rougher runs with fewer k-points, on the structure relaxed from parallel spins. With the full k-points, and relaxed only where that promised a gain, the best other state lies within 0.1 meV per magnetic atom of it. The list leaves out further states, from +41 up. The atoms that count as magnetic here are 1/3 of the F.", "The ground state's Fermi level lies about 0.2 eV below a gap of about 7.2 eV, with 1 hole between them for every 15 atoms. It is a half-metal, with its gap in the majority spin. The crystal's carriers and moments are those of holes in its anions' p bands. A functional without exact exchange spreads such holes too far, and so can a hybrid on the same symmetric structure. A real crystal would probably trap them, on single anions or in bonds between two, and not be a magnetic metal."]}}